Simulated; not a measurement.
{"formula": "Ca2NiFeO6", "space_group": "C2/m", "property": "relaxed structure and formation energy", "method": {"name": "r²SCAN+U (U = 2.4 eV on Ni and 2.5 eV on Fe)", "program": "dft", "known_error": "On oxides and halides with a U in our tests, it missed measured formation enthalpies by 0.03 eV per atom and volumes by 1% on average. Its competing phases and elements may have used any of our builds. Put on one zero, their energies agreed within 0.13 meV per atom in nine of ten, but about one magnetic run in fifty ended in another state."}, "notes": ["A learned potential took the relaxation's first steps, and DFT finished it. No distortion of lower symmetry was looked for, except any that an order of spins or orbitals brings, so the crystal may be unstable against one.", "The hull is built from a list of measured and predicted phases of these elements, in the same method. Most of those were relaxed by a learned potential and then loosely by DFT, which in a few left the potential's cell as it was.", "The energies of the metals with a U, and of O₂, F₂ and Cl₂, each have a shift that is fitted to measured formation enthalpies.", "The states at the Fermi level are averaged over about 0.1 eV.", "A label such as O1 counts that element's sites, in the structure's order.", "The formation energy is relative to fcc Ca, Ni's fitted energy, Fe's fitted energy and O₂'s fitted energy.", "Our list of phases has no other structure of this formula, so none was compared.", "r²SCAN+U can choose the wrong magnetic order, or give one to a crystal that really has none."], "caution": "Some of these results are doubtful; see the notes after them.", "structure": {"cell": {"a": 9.133, "b": 5.256, "c": 5.357, "beta": 125.86}, "sites": [["Ca", "4i", 0.2505, 0, 0.7433], ["Ni", "2a", 0, 0, 0], ["Fe", "2d", 0, 0.5, 0.5], ["O", "4i", 0.2516, 0, 0.1758], ["O", "8j", 0.0415, 0.251, 0.2939]], "relaxed_in": "r²SCAN+U (U = 2.4 eV on Ni and 2.5 eV on Fe)", "before_relaxation": {"source": "a calculated one from the Alexandria database", "space_group": "C2/m", "cell": {"a": 9.319, "b": 5.327, "c": 5.457, "beta": 125.76}, "sites": [["Ca", "4i", 0.2505, 0, 0.7424], ["Ni", "2a", 0, 0, 0], ["Fe", "2d", 0, 0.5, 0.5], ["O", "4i", 0.2515, 0, 0.1709], ["O", "8j", 0.0447, 0.2502, 0.2966]]}}, "values": {"formation_energy_eV_per_atom": -1.994, "energy_above_hull_meV_per_atom": 48, "band_gap_eV": 0.0, "states_at_fermi_level_per_eV_per_atom": 0.19, "unenhanced_sommerfeld_coefficient_mJ_per_K2_per_mol_of_atoms": 0.46, "density_g_per_cm3": 4.63, "volume_Å3_per_atom": 10.42, "magnetic_order": "ferromagnetic", "kind_of_order_is_decided_in_this_method": true, "net_moment_μB_per_formula_unit": 4.0, "dimensions_of_bonding": 3, "is_polar": false, "nearest_neighbours_Å": {"Fe–O": 1.88, "Ni–O": 1.91, "Ca–O": 2.31}, "neighbours": {"Ca": "11 O at 2.31 to 2.88 Å [1 more O at 3.05 Å]", "Ni": "6 O at 1.91 Å [NiO₆ octahedron]", "Fe": "6 O (2 at 1.88 and 4 at 1.89 Å) [FeO₆ octahedron]", "O1": "1 Fe at 1.88 Å, 1 Ni at 1.91 Å (Fe–O–Ni 155°) and 3 Ca (1 at 2.31 and 2 at 2.67 Å)", "O2": "1 Fe at 1.89 Å, 1 Ni at 1.91 Å (Fe–O–Ni 161°) and 4 Ca (2 at 2.41 and 2 at 2.88 Å)"}, "shortest_distances_of_other_pairs_Å": {"Ca–Ni": 3.21, "Ca–Fe": 3.22, "Ca–Ca": 3.69, "Ni–Fe": 3.7}, "lowest_mixture_of_other_formulas": [{"formula": "CaFeO3", "space_group": "Pnma", "share_of_atoms": 0.5, "formation_energy_eV_per_atom": -2.231, "structure_is_from": "the Materials Project"}, {"formula": "CaO2", "space_group": "C2/c", "share_of_atoms": 0.244, "formation_energy_eV_per_atom": -2.259, "structure_is_from": "OQMD"}, {"formula": "Ni7O8", "space_group": "Fm-3m", "share_of_atoms": 0.188, "formation_energy_eV_per_atom": -1.166, "structure_is_from": "our own calculations"}, {"formula": "Ca3Ni2O6", "space_group": "R-3c", "share_of_atoms": 0.069, "formation_energy_eV_per_atom": -2.285, "structure_is_by_analogy": true}], "energy_above_that_mixture_meV_per_atom": 48}, "notes_on_the_results": {"notes": ["Through its 11 O, Ca shares faces with 4 Ca, 3 Ni and 3 Fe, edges with 2 Ca, 1 Ni and 1 Fe, and corners with 10 Ca. Through its 6 O, Ni shares faces with 6 Ca, edges with 2 Ca, and corners with 6 Fe. Through its 6 O, Fe shares faces with 6 Ca, edges with 2 Ca, and corners with 6 Ni.", "Occupations of the d shells' natural orbitals, out of 1 for each spin, with U = 2.5 eV on Fe and 2.4 eV on Ni: Ni, majority 1.00 × 2, 0.99, 0.79, 0.77 and minority 0.99 × 3, 0.29, 0.28; Fe, majority 1.00, 0.99 × 2, 0.81, 0.80 and minority 0.34, 0.33, 0.19 × 2, 0.18.", "The electrons with a U may settle in several states, and this is the lowest that a search found in this cell.", "Its electrons could fill whole bands, but these overlap the next by at least 1.26 eV.", "The crystal comes out as a metal with its U, which suits insulators: a U favours moments, and an order of charges or orbitals that would open a gap can be missed."]}, "run_times": {"relaxation_and_ground_state": ["The learned potential PET-OMat, first guess at the structure, which DFT may not use (10 atoms): 9 s on 4 vCPUs (AMD EPYC).", "r²SCAN+U single point, 25 runs (10 atoms, spin-polarised): from 9 s (48 k-points, light settings) to 49 s (192 k-points, light settings) on 4 vCPUs (AMD EPYC), summing to 7.7 min.", "r²SCAN+U single point, 10 runs (spin-polarised): from 10 s (20 atoms, 96 k-points, light settings) to 73 s (40 atoms, 240 k-points) on 16 vCPUs (AMD EPYC), summing to 3.8 min.", "r²SCAN+U search for the lowest filling of the orbitals, 3 runs (10 atoms, 3×3×3 k-mesh, spin-polarised, light settings): 10 to 80 s each on 4 vCPUs (AMD EPYC), summing to 2.2 min.", "r²SCAN+U relaxation, 4 runs (spin-polarised): from 20 s (10 atoms, 7×7×7 k-mesh, 6 steps) to 94 s (40 atoms, 240 k-points, 4 steps) on 16 vCPUs (AMD EPYC), summing to 3.5 min.", "r²SCAN+U single point (10 atoms, 192 k-points, light settings): 16 s on 4 vCPUs (AMD EPYC).", "r²SCAN+U single point, 2 runs (light settings): 31 s (10 atoms, 192 k-points) and 99 s (20 atoms, 96 k-points, spin-polarised) on 16 vCPUs (AMD EPYC).", "r²SCAN+U relaxation (10 atoms, 7×7×7 k-mesh, spin-polarised, 10 steps): 3.2 min on 16 vCPUs (AMD EPYC).", "r²SCAN+U single point with band energies, 2 runs (10 atoms, 864 k-points, spin-polarised): 25 s (bands at 40 k-points) and 31 s (bands at 552 k-points) on 16 vCPUs (AMD EPYC).", "Together these used 4.3 vCPU-hours."]}}